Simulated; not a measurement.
{"formula": "BaCuScS3", "space_group": "Cmcm", "property": "orbital make-up of the electronic states", "method": {"name": "r²SCAN, with Löwdin's projections of the states", "program": "our DFT code", "known_error": "In our tests on 61 crystals, our DFT code and VASP agreed within 0.05 eV on a centre and 1 point on a share nine times in ten, but another choice of orbitals often changes a share by 10 to 60% of itself, and typically moves a centre by 0.1 eV, or by 0.3 for an early metal's d and 0.7 for a metal's p."}, "notes": ["Our DFT code projects the states on free atoms' orbitals, made orthogonal by Löwdin's method, and our own script averages over energy, so counts and shares are approximate.", "A shell's centre is the mean energy of the middle 80% of its filled states, over all its element's atoms, and its marks are the means around their 10% and 90% points. Its count includes its share of the bonds, so a formally empty shell has one too.", "Energies are from the valence-band top, and states are counted down to −12 eV, or −17 for Ba 5p, Sc 3d and S 3p. A shell may have gaps between its marks, so its centre is a mean and needn't be a level. Weight in a distant band can pull a mark far out, and the centre too.", "The shares of the highest filled and the lowest empty state are means over any states that are degenerate with them. Those within 0.3 eV can differ, since a flatter band nearby can outweigh that state.", "The rest of the states lies in shells that aren't named, such as most elements' outer s, or in no orbital, as between the atoms. Most metals' empty p shells aren't projected on, so their neighbours' counts and shares take in part of that weight.", "The empty d shell of Ba is projected on for the shares, and not for the counts.", "The d shells of Ba and Sc are wide enough to take in part of the neighbours' states, so their weight in the filled states can be too high.", "These states are calculated without spin–orbit coupling, which would split Ba 5p.", "The remaining notes are on the crystal's structure and ground state.", "r²SCAN puts Cu's and Ag's filled d levels too high, so such a compound's gap is typically 0.6 to 1.1 eV too narrow, and can close."], "structure": {"cell": {"a": 3.894, "b": 13.446, "c": 9.805}, "sites": [["Ba", "4c", 0, 0.256, 0.25], ["Cu", "4c", 0, 0.5328, 0.25], ["Sc", "4a", 0, 0, 0], ["S", "4c", 0, 0.9375, 0.25], ["S", "8f", 0, 0.3732, 0.5545]], "relaxed_in": "r²SCAN", "starting_structure": "a calculated one from the Open Quantum Materials Database"}, "values": {"filled_shells": {"Ba 5p": {"electrons_per_atom": 6.0, "centre_eV": -12.99, "lower_mark_eV": -14.0, "upper_mark_eV": -12.1}, "Cu 3d": {"electrons_per_atom": 9.7, "centre_eV": -2.09, "lower_mark_eV": -3.8, "upper_mark_eV": -0.7}, "Sc 3d": {"electrons_per_atom": 1.7, "centre_eV": null, "lower_mark_eV": null, "upper_mark_eV": -1.1}, "S 3p": {"electrons_per_atom": 5.1, "centre_eV": -3.14, "lower_mark_eV": -4.8, "upper_mark_eV": -1.0}}, "shares_within_0.3_eV_of_the_valence_band_top_percent": {"S 3p": 55, "Cu 3d": 40, "Ba 5d": 2, "Sc 3d": 2, "the rest": 2}, "shares_within_0.3_eV_of_the_conduction_band_bottom_percent": {"Sc 3d": 54, "Ba 5d": 29, "S 3p": 6, "Cu 3d": 4, "the rest": 7}, "shares_of_the_highest_filled_state_percent": {"S 3p": 61, "Cu 3d": 37, "Ba 5d": 1, "the rest": 1}, "shares_of_the_lowest_empty_state_percent": {"Sc 3d": 49, "Ba 5d": 32, "Cu 3d": 6, "S 3p": 5, "the rest": 7}}, "ground_state": {"method": "r²SCAN", "program": "our DFT code", "energy_above_hull_meV_per_atom": 0, "magnetic_order": "none"}, "notes_on_the_results": {"notes": ["Part of Sc 3d lies far down, among the s bands, which pull its lower mark down to −9.6 eV, and can pull its centre too, which comes out at −3.29 eV, so neither is given as a value.", "The highest energy at which Ba 5p holds most of the states is −12.59 eV, with no empty range between that and the next filled states.", "The remaining notes are on the crystal's structure and ground state.", "The crystal's relaxation began in space group Pnma with 24 atoms in the primitive cell, and ended within 0.03 Å of the higher symmetry of space group Cmcm."]}, "run_times": {"this_property": ["Our DFT code, r²SCAN single point with density of states, 2 runs (12 atoms, 147 k-points, 1,350-point k-mesh for the density of states): 27 to 30 s each on 16 vCPUs (AMD EPYC).", "Of these, the runs added for the analysis of the shells (methods run: r²SCAN) used 7.2 vCPU-minutes.", "Of these, the runs added for the analysis of the band edges (methods run: r²SCAN) used 8.0 vCPU-minutes.", "A calculation may also rest on runs that weren't added for it."]}}